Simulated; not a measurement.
{"material": "amorphous SiO₂/largely crystalline HfO₂ with an oxide layer of 50% Mg and 50% Nb", "family": "dipole layers between amorphous silica and largely crystalline hafnia", "design": {"dopant": "Nb", "codopant": "Mg", "share": 50}, "added_cations_1e14_per_cm2": {"Mg": 3.63, "Nb": 3.63}, "method": "Learned potentials made this structure. NEP89 quenched the two films, and PET-MAD relaxed them, and then, with every mass set to 25 u, melted the middle of the stack at 5000 K, held it at 3200 K for 4.5 ps, cooled it to 1400 K in 9 ps and then to 100 K, and relaxed it. r²SCAN at 500 eV (PAW, Γ point, dipole correction) then relaxed it for up to 12 steps, towards 0.12 eV/Å. Atoms tagged 0 stayed where the potentials put them, and those tagged 2 moved as one body. The undoped stacks' and crystalline oxides' values were calculated beforehand in the DFT code, with the same PAW files. A threshold shift is the vacuum step of a blank, which is the same stack with a layer of HfO₂, less this stack's.", "check_against_measurements": "This method missed its check: for six elements, differences between mean shifts were 0.32 V off, where 0.25 was allowed and predicting no change gives 0.44. That supports a large change's direction, and not its size. The other quantities are unchecked. No measured shift was compared for Nb.", "limits": "There is no silicon channel, gate metal or fixed charge, and the layer was put at the interface by hand. The potentials have no explicit long-range electrostatics. PET-MAD's energies favour large dipoles more than r²SCAN's do, so it probably exaggerates differences between layers. The slab's free faces can set its gap. The melt's height is fixed by an assumed volume for each oxide, which the added thickness mostly repeats.", "note": "This is one small glass. Its step scatters from glass to glass by 0.6 to 1.2 V, depending on the layer, so only the mean of many is a prediction. A state's shares are as the DFT code divides it among the atoms, and another division would give other shares.", "zero_of_the_shifts": "The blank only adds HfO₂ to HfO₂, which should shift nothing, yet its vacuum step lies 0.26 ± 0.05 V from that of the stack with no layer, for an unknown cause. So the zero of these shifts is unsure by about that much, and those from the blank were mostly more negative than the measured ones. This layer's mean shift is negative from the blank and positive from the stack with no layer, so the calculation doesn't show which way it moves a threshold.", "threshold_shift_of_all_cells_V": {"mean": -0.062, "standard_error": 0.082, "cells": 128, "mean_from_the_stack_with_no_layer": 0.203}, "r2SCAN": {"vacuum_step_hafnia_less_silica_eV": -0.782, "slab_gap_eV": 3.781, "highest_filled_state_shares": {"Si": 0.0, "O": 0.94, "Hf": 0.03, "Nb": 0.03, "Mg": 0.0}, "lowest_empty_state_shares": {"Si": 0.01, "O": 0.35, "Hf": 0.06, "Nb": 0.57, "Mg": 0.01}, "threshold_shift_V": -1.193, "largest_force_left_eV_per_angstrom": 0.04, "dopants": {"Mg": {"effective_coordination_number": 3.91, "oxygen_bond_angstrom": 2.0, "share_of_its_oxygens_on_Si": 0.86, "share_of_its_oxygens_on_Hf": 0.0}, "Nb": {"effective_coordination_number": 4.32, "oxygen_bond_angstrom": 1.893, "share_of_its_oxygens_on_Si": 0.39, "share_of_its_oxygens_on_Hf": 0.44}}, "Si_O_Si_bridges": 40, "oxygens_on_one_Si": 16, "O_O_bonds": 0}, "structure_from_the_learned_potentials": {"cell_angstrom": [10.5, 10.5, 29.0], "elements": "Si Si O O O Si O Si Si O O Si O O Si O O O O O O Si O O Si Si Si Si O O O Si O O O O Si O Si O O O O O Si O O O Si O O Si O Si O O Si O O O Si O Si O O O O O Si O Si O O O O Hf O Hf O Hf O O Hf O Hf Hf O O Hf O O O Hf O Hf O Hf O O O Hf O Hf O Hf Hf O Hf O O O O O O O O O O O O Hf O O O O Hf Hf O O Hf O O O Hf Hf Hf O Hf O O Hf O O O O Nb Mg O Nb O O O O O O O O Nb Mg Mg O O Nb Mg O O", "tags": "0110110001000111101101101011110110011101111111001001001110100000110001002121111122221222211212122111112211122121112121212212121212222122211122111111111111111111111111", "positions_angstrom": [[5.265, 9.789, 6.273], [7.494, 5.794, 9.313], [0.619, 6.417, 10.341], [4.364, 3.748, 6.678], [8.623, 5.376, 10.423], [1.922, 4.005, 14.716], [2.082, 4.79, 7.329], [4.171, 7.804, 8.287], [0.012, 1.104, 7.0], [3.726, 10.035, 12.085], [4.382, 6.175, 8.006], [0.307, 8.926, 6.009], [2.952, 1.602, 7.483], [9.771, 1.94, 12.586], [8.44, 8.797, 11.201], [7.941, 5.756, 15.253], [0.367, 7.313, 18.177], [5.263, 8.869, 7.651], [0.305, 4.114, 11.471], [9.217, 10.091, 11.752], [6.665, 4.502, 8.799], [4.159, 8.906, 13.172], [1.818, 2.943, 9.273], [0.81, 10.486, 6.112], [10.266, 0.407, 12.635], [8.231, 9.89, 6.246], [1.566, 7.056, 11.528], [5.783, 8.168, 10.714], [2.922, 3.586, 13.479], [1.227, 0.412, 11.932], [0.596, 0.721, 8.498], [9.186, 6.086, 16.377], [0.392, 3.841, 14.108], [3.448, 6.298, 5.637], [4.139, 8.991, 5.347], [6.912, 9.287, 10.662], [2.378, 10.055, 11.204], [6.85, 3.056, 10.895], [2.056, 1.378, 8.816], [0.692, 7.128, 12.89], [9.205, 8.313, 9.833], [1.887, 8.547, 10.93], [6.387, 6.719, 10.161], [5.591, 10.33, 16.888], [10.208, 5.117, 10.272], [6.295, 5.148, 12.569], [1.498, 8.148, 5.218], [10.365, 4.466, 8.805], [10.018, 3.487, 12.812], [6.758, 9.815, 5.587], [2.825, 8.132, 7.428], [5.763, 3.477, 9.752], [8.307, 6.558, 8.098], [2.994, 7.885, 5.82], [4.38, 8.169, 9.85], [2.781, 0.435, 9.885], [6.946, 3.646, 12.429], [8.932, 0.849, 6.637], [8.24, 7.682, 12.285], [9.318, 9.075, 5.319], [3.603, 5.219, 6.898], [0.397, 2.699, 6.89], [4.455, 2.186, 7.285], [5.073, 0.924, 6.448], [4.471, 4.103, 10.529], [2.819, 6.007, 11.576], [5.297, 2.321, 8.684], [10.45, 8.149, 7.427], [1.056, 3.74, 7.998], [5.199, 7.913, 12.248], [9.045, 8.014, 8.256], [8.076, 9.159, 7.679], [2.123, 5.661, 23.723], [9.576, 1.672, 16.525], [9.119, 5.661, 23.719], [9.239, 8.655, 18.396], [5.183, 4.854, 15.399], [3.902, 6.032, 19.618], [1.906, 8.308, 16.215], [7.358, 0.612, 19.641], [9.112, 2.852, 23.779], [2.118, 0.411, 23.729], [0.37, 1.703, 23.357], [0.374, 0.449, 21.773], [9.094, 3.042, 18.056], [9.125, 9.54, 22.259], [9.124, 0.412, 23.73], [0.369, 3.176, 21.97], [3.871, 6.951, 23.355], [9.06, 1.775, 19.751], [5.444, 9.747, 20.056], [5.62, 8.101, 23.782], [7.484, 5.916, 19.634], [5.616, 0.411, 23.715], [2.047, 8.5, 18.44], [7.378, 0.444, 21.773], [2.122, 4.289, 22.252], [9.142, 4.523, 19.875], [1.955, 4.599, 19.803], [0.464, 10.069, 18.175], [5.582, 3.197, 18.63], [5.616, 1.769, 20.046], [9.116, 4.286, 22.253], [7.357, 5.697, 21.773], [0.336, 5.993, 19.709], [3.835, 0.647, 19.687], [6.342, 2.646, 13.456], [5.614, 4.291, 22.256], [2.123, 2.853, 23.78], [2.087, 7.091, 20.004], [2.121, 8.103, 23.781], [9.408, 9.295, 16.449], [2.109, 9.799, 20.141], [3.984, 2.028, 18.082], [7.375, 8.422, 21.97], [2.244, 1.869, 19.906], [5.616, 5.659, 23.733], [8.541, 4.161, 12.84], [3.859, 0.442, 21.768], [0.481, 2.547, 18.424], [5.622, 9.532, 22.252], [5.613, 2.851, 23.78], [3.745, 7.432, 18.19], [3.872, 8.418, 21.962], [9.236, 9.839, 20.137], [3.866, 1.702, 23.349], [2.36, 3.251, 18.199], [3.868, 3.165, 21.954], [5.704, 4.543, 20.172], [7.37, 6.95, 23.357], [0.374, 8.422, 21.96], [0.375, 5.698, 21.768], [7.363, 3.171, 21.96], [0.427, 0.879, 19.739], [0.374, 6.955, 23.351], [2.122, 9.539, 22.253], [3.875, 5.694, 21.771], [5.418, 8.755, 18.153], [4.015, 4.602, 18.205], [3.55, 9.912, 18.038], [7.366, 1.705, 23.351], [9.126, 8.101, 23.782], [2.968, 7.949, 13.616], [6.908, 4.722, 17.886], [5.731, 7.507, 16.483], [1.499, 7.273, 14.748], [2.631, 4.028, 11.48], [2.218, 5.607, 14.983], [6.325, 5.812, 16.352], [9.054, 7.13, 19.967], [8.269, 6.892, 17.501], [5.835, 7.029, 19.447], [4.387, 1.87, 15.451], [10.413, 10.446, 14.164], [7.237, 2.118, 18.107], [4.617, 9.676, 14.488], [2.057, 3.409, 16.199], [4.011, 0.254, 15.991], [4.766, 3.278, 14.267], [4.779, 5.827, 11.583], [7.387, 9.448, 18.452], [1.997, 0.47, 16.061], [0.069, 0.187, 16.078], [7.936, 6.11, 13.226], [9.729, 4.762, 17.121], [10.236, 6.806, 15.419]]}, "structure_after_r2SCAN": {"cell_angstrom": [10.5, 10.5, 29.0], "elements": "Si Si O O O Si O Si Si O O Si O O Si O O O O O O Si O O Si Si Si Si O O O Si O O O O Si O Si O O O O O Si O O O Si O O Si O Si O O Si O O O Si O Si O O O O O Si O Si O O O O Hf O Hf O Hf O O Hf O Hf Hf O O Hf O O O Hf O Hf O Hf O O O Hf O Hf O Hf Hf O Hf O O O O O O O O O O O O Hf O O O O Hf Hf O O Hf O O O Hf Hf Hf O Hf O O Hf O O O O Nb Mg O Nb O O O O O O O O Nb Mg Mg O O Nb Mg O O", "tags": "0110110001000111101101101011110110011101111111001001001110100000110001002121111122221222211212122111112211122121112121212212121212222122211122111111111111111111111111", "positions_angstrom": [[5.265, 9.789, 6.273], [7.499, 5.789, 9.309], [0.632, 6.374, 10.265], [4.364, 3.748, 6.678], [8.623, 5.374, 10.429], [1.967, 3.903, 14.58], [2.082, 4.79, 7.329], [4.171, 7.804, 8.287], [0.012, 1.104, 7.0], [3.724, 9.952, 12.06], [4.382, 6.175, 8.006], [0.307, 8.926, 6.009], [2.952, 1.602, 7.483], [9.884, 1.811, 12.716], [8.412, 8.777, 11.194], [7.896, 5.37, 15.055], [0.377, 6.836, 17.935], [5.263, 8.869, 7.651], [0.298, 4.024, 11.406], [9.202, 10.071, 11.718], [6.665, 4.502, 8.799], [4.106, 8.778, 13.127], [1.833, 2.944, 9.274], [0.81, 10.486, 6.112], [10.342, 0.274, 12.584], [8.231, 9.89, 6.246], [1.59, 7.001, 11.444], [5.778, 8.124, 10.713], [2.925, 3.443, 13.325], [1.24, 0.378, 11.775], [0.596, 0.721, 8.498], [9.162, 5.621, 16.152], [0.424, 3.845, 14.018], [3.448, 6.298, 5.637], [4.139, 8.991, 5.347], [6.886, 9.264, 10.664], [2.412, 9.997, 11.122], [6.906, 2.968, 10.816], [2.056, 1.378, 8.816], [0.614, 7.004, 12.75], [9.192, 8.298, 9.831], [1.897, 8.494, 10.849], [6.386, 6.701, 10.136], [5.624, 10.076, 16.899], [10.202, 5.09, 10.269], [6.348, 5.032, 12.487], [1.498, 8.148, 5.218], [10.365, 4.466, 8.805], [10.057, 3.38, 12.763], [6.758, 9.815, 5.587], [2.825, 8.132, 7.428], [5.792, 3.454, 9.739], [8.307, 6.558, 8.098], [2.994, 7.885, 5.82], [4.38, 8.17, 9.844], [2.831, 0.396, 9.819], [6.992, 3.528, 12.361], [8.932, 0.849, 6.637], [8.201, 7.649, 12.262], [9.318, 9.075, 5.319], [3.603, 5.219, 6.898], [0.397, 2.699, 6.89], [4.455, 2.186, 7.285], [5.073, 0.924, 6.448], [4.504, 4.058, 10.526], [2.817, 5.93, 11.488], [5.297, 2.321, 8.684], [10.45, 8.149, 7.427], [1.056, 3.74, 7.998], [5.179, 7.811, 12.229], [9.045, 8.014, 8.256], [8.076, 9.159, 7.679], [2.121, 5.151, 23.472], [9.636, 1.197, 16.304], [9.116, 5.151, 23.468], [9.242, 8.182, 18.153], [5.121, 4.603, 15.183], [3.889, 5.54, 19.354], [1.66, 8.222, 15.981], [7.34, 0.117, 19.376], [9.109, 2.341, 23.528], [2.115, -0.1, 23.478], [0.367, 1.192, 23.106], [0.371, -0.061, 21.522], [9.084, 2.57, 17.808], [9.123, 9.03, 22.008], [9.121, -0.098, 23.479], [0.366, 2.665, 21.719], [3.868, 6.441, 23.104], [9.039, 1.287, 19.502], [5.444, 9.246, 19.833], [5.618, 7.59, 23.531], [7.487, 5.428, 19.392], [5.614, -0.1, 23.464], [2.04, 8.039, 18.239], [7.376, -0.067, 21.522], [2.119, 3.778, 22.0], [9.131, 4.038, 19.603], [1.965, 4.12, 19.542], [0.478, 9.611, 17.983], [5.594, 2.713, 18.368], [5.613, 1.285, 19.786], [9.114, 3.776, 22.002], [7.354, 5.187, 21.522], [0.33, 5.514, 19.467], [3.839, 0.157, 19.463], [6.394, 2.484, 13.345], [5.611, 3.78, 22.004], [2.121, 2.343, 23.528], [2.084, 6.604, 19.773], [2.118, 7.593, 23.53], [9.417, 8.882, 16.242], [2.118, 9.302, 19.912], [3.968, 1.525, 17.832], [7.373, 7.911, 21.719], [2.252, 1.379, 19.674], [5.614, 5.148, 23.482], [8.577, 4.02, 12.743], [3.856, -0.069, 21.516], [0.469, 2.119, 18.234], [5.619, 9.022, 22.001], [5.611, 2.341, 23.528], [3.711, 6.941, 17.906], [3.869, 7.907, 21.711], [9.238, 9.356, 19.888], [3.863, 1.191, 23.098], [2.347, 2.768, 17.959], [3.865, 2.655, 21.703], [5.718, 4.047, 19.919], [7.368, 6.44, 23.106], [0.371, 7.911, 21.709], [0.373, 5.188, 21.517], [7.361, 2.661, 21.709], [0.412, 0.427, 19.521], [0.371, 6.444, 23.1], [2.12, 9.029, 22.002], [3.872, 5.184, 21.52], [5.404, 8.306, 17.903], [4.023, 4.101, 17.975], [3.543, 9.423, 17.821], [7.364, 1.194, 23.1], [9.123, 7.591, 23.531], [2.867, 7.831, 13.447], [6.899, 4.252, 17.63], [5.792, 7.197, 16.214], [1.398, 7.075, 14.568], [2.633, 3.947, 11.346], [2.296, 5.495, 14.868], [6.296, 5.458, 16.171], [9.067, 6.636, 19.744], [8.269, 6.409, 17.304], [5.823, 6.524, 19.132], [4.533, 1.678, 15.357], [10.626, 10.074, 13.999], [7.247, 1.644, 17.861], [4.553, 9.459, 14.487], [2.087, 3.209, 16.009], [4.059, 0.107, 15.988], [4.751, 3.018, 14.075], [4.779, 5.749, 11.626], [7.383, 8.914, 18.241], [2.062, 0.332, 16.062], [0.173, -0.267, 15.934], [7.987, 6.006, 13.109], [9.708, 4.282, 16.85], [10.197, 6.397, 15.214]]}, "run_times": ["melt and quench of 2 cells with the learned potential PET-MAD, 64 runs (166 atoms): 3,460 to 5,289 s each on 4 vCPUs (AMD EPYC).", "r²SCAN relaxation, 128 runs (166 atoms): 103 to 1,461 s each on 16 vCPUs (AMD EPYC, Intel Xeon).", "HSE06 single point, 4 runs (166 atoms): 423 to 511 s each on 16 vCPUs (AMD EPYC)."]}